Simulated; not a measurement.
{"material": "amorphous SiO₂/largely crystalline HfO₂ with an oxide layer of 50% Ge and 50% Ra", "family": "dipole layers between amorphous silica and largely crystalline hafnia", "design": {"dopant": "Ra", "codopant": "Ge", "share": 50}, "added_cations_1e14_per_cm2": {"Ge": 3.63, "Ra": 3.63}, "method": "Learned potentials made this structure. NEP89 quenched the two films, and PET-MAD relaxed them, and then, with every mass set to 25 u, melted the middle of the stack at 5000 K, held it at 3200 K for 4.5 ps, cooled it to 1400 K in 9 ps and then to 100 K, and relaxed it. r²SCAN at 500 eV (PAW, Γ point, dipole correction) then relaxed it for up to 12 steps, towards 0.12 eV/Å. Atoms tagged 0 stayed where the potentials put them, and those tagged 2 moved as one body. The undoped stacks' and crystalline oxides' values were calculated beforehand in the DFT code, with the same PAW files. A threshold shift is the vacuum step of a blank, which is the same stack with a layer of HfO₂, less this stack's.", "check_against_measurements": "This method missed its check: for six elements, differences between mean shifts were 0.32 V off, where 0.25 was allowed and predicting no change gives 0.44. That supports a large change's direction, and not its size. The other quantities are unchecked. No measured shift was compared for Ge. No measured shift was compared for Ra.", "limits": "There is no silicon channel, gate metal or fixed charge, and the layer was put at the interface by hand. The potentials have no explicit long-range electrostatics. PET-MAD's energies favour large dipoles more than r²SCAN's do, so it probably exaggerates differences between layers. The slab's free faces can set its gap. The melt's height is fixed by an assumed volume for each oxide, which the added thickness mostly repeats.", "note": "This is one small glass. Its step scatters from glass to glass by 0.6 to 1.2 V, depending on the layer, so only the mean of many is a prediction. A state's shares are as the DFT code divides it among the atoms, and another division would give other shares.", "zero_of_the_shifts": "The blank only adds HfO₂ to HfO₂, which should shift nothing, yet its vacuum step lies 0.26 ± 0.05 V from that of the stack with no layer, for an unknown cause. So the zero of these shifts is unsure by about that much, and those from the blank were mostly more negative than the measured ones.", "threshold_shift_of_all_cells_V": {"mean": -0.895, "standard_error": 0.082, "cells": 118, "mean_from_the_stack_with_no_layer": -0.644}, "r2SCAN": {"vacuum_step_hafnia_less_silica_eV": -1.311, "slab_gap_eV": 2.421, "highest_filled_state_shares": {"Si": 0.05, "O": 0.94, "Hf": 0.0, "Ra": 0.01, "Ge": 0.0}, "lowest_empty_state_shares": {"Si": 0.0, "O": 0.54, "Hf": 0.05, "Ra": 0.01, "Ge": 0.39}, "threshold_shift_V": -0.093, "largest_force_left_eV_per_angstrom": 2.532, "dopants": {"Ge": {"effective_coordination_number": 3.68, "oxygen_bond_angstrom": 1.745, "share_of_its_oxygens_on_Si": 0.23, "share_of_its_oxygens_on_Hf": 0.46}, "Ra": {"effective_coordination_number": 6.89, "oxygen_bond_angstrom": 2.868, "share_of_its_oxygens_on_Si": 0.18, "share_of_its_oxygens_on_Hf": 0.73}}, "Si_O_Si_bridges": 44, "oxygens_on_one_Si": 8, "O_O_bonds": 0}, "structure_from_the_learned_potentials": {"cell_angstrom": [10.5, 10.5, 30.0], "elements": "Si O Si O O Si Si O Si O O O O Si O Si O O O O Si O Si O O Si Si Si O O O O Si O O Si O O O Si O O O Si O Si O O O O O O O Si Si O O O O O O O Si Si Si O Si O O Si O O O Hf O O O Hf Hf O Hf O O O O O O O O O O Hf O O O Hf O O O Hf O O O O O Hf O O O Hf O Hf O Hf Hf O Hf O O O O O Hf Hf O Hf Hf O O O Hf O Hf Hf O O Hf O O O Hf O Hf Hf O O O O Ra O O Ra O Ra O O Ge Ge Ra Ge O O O Ge", "tags": "00001100011011111111101000011110101011010100110101001100111000000000110012211121221212212221111111212211222122122122121112221111221221122122211111111111111111111111", "positions_angstrom": [[4.75, 7.036, 8.782], [2.42, 5.132, 6.036], [0.911, 1.338, 6.301], [9.968, 1.146, 5.532], [8.108, 0.503, 12.099], [7.345, 5.679, 9.437], [4.015, 5.354, 6.413], [6.361, 6.863, 8.992], [9.177, 10.267, 5.965], [10.176, 8.178, 9.831], [5.446, 0.742, 12.192], [8.077, 5.046, 8.134], [10.498, 5.55, 12.747], [4.166, 0.694, 11.196], [6.523, 4.62, 10.363], [8.893, 7.887, 10.719], [3.023, 4.384, 10.345], [9.154, 8.038, 12.298], [4.577, 0.861, 9.631], [2.158, 8.72, 9.526], [1.618, 4.65, 9.579], [4.184, 5.686, 8.022], [3.004, 8.323, 10.864], [8.884, 2.545, 8.246], [4.571, 6.675, 5.625], [6.017, 2.934, 6.388], [1.333, 4.062, 6.629], [6.839, 1.34, 12.663], [2.256, 7.533, 11.988], [10.126, 2.957, 13.106], [3.542, 9.751, 11.445], [9.097, 10.41, 7.605], [0.477, 4.073, 12.313], [2.568, 8.235, 5.644], [3.214, 1.953, 11.533], [8.727, 3.839, 7.273], [7.867, 9.089, 10.327], [7.112, 1.098, 9.796], [7.56, 3.459, 6.184], [7.298, 5.384, 14.488], [10.188, 4.301, 6.636], [7.024, 2.882, 12.21], [1.618, 2.688, 5.795], [0.97, 7.788, 8.997], [1.291, 6.197, 9.214], [8.192, 0.154, 10.535], [4.386, 8.223, 7.721], [2.064, 3.959, 12.753], [6.209, 0.022, 7.64], [9.645, 0.658, 10.012], [0.701, 8.116, 7.463], [10.209, 9.089, 5.444], [0.498, 4.041, 10.644], [3.245, 3.56, 11.719], [6.171, 10.5, 6.01], [0.667, 1.459, 7.9], [8.417, 6.383, 10.41], [6.751, 5.385, 12.946], [4.226, 7.399, 10.252], [5.818, 1.536, 5.549], [7.659, 10.104, 5.435], [1.819, 3.884, 8.151], [4.148, 8.184, 6.099], [5.887, 1.155, 8.75], [1.2, 8.951, 6.158], [4.926, 4.071, 5.996], [9.696, 1.158, 8.491], [5.078, 9.391, 5.509], [8.492, 6.462, 14.54], [6.239, 4.259, 11.914], [1.77, 10.483, 6.17], [5.759, 2.565, 7.959], [6.644, 4.436, 20.829], [4.386, 2.628, 24.141], [0.386, 9.632, 22.553], [4.6, 8.197, 16.394], [9.428, 4.956, 17.185], [5.672, 9.437, 20.439], [7.052, 7.878, 23.038], [9.214, 2.594, 18.814], [4.389, 6.127, 24.14], [3.243, 0.879, 24.563], [0.911, 1.463, 16.018], [5.685, 7.877, 24.511], [1.512, 7.896, 20.913], [0.388, 6.13, 22.553], [5.636, 9.631, 22.554], [1.179, 10.269, 18.723], [0.433, 4.378, 24.508], [8.162, 2.628, 22.749], [8.164, 6.129, 22.748], [2.748, 1.122, 19.329], [1.199, 5.907, 18.64], [3.718, 0.565, 14.768], [1.425, 4.398, 20.95], [8.408, 8.279, 18.385], [6.582, 0.831, 20.824], [1.731, 0.782, 20.999], [8.492, 4.379, 24.561], [0.386, 6.208, 20.481], [5.634, 2.63, 22.554], [3.244, 7.879, 24.562], [9.421, 4.672, 20.254], [7.035, 7.87, 20.96], [0.383, 2.627, 22.55], [9.638, 2.627, 24.137], [3.242, 4.379, 24.565], [4.497, 7.772, 20.522], [5.684, 4.377, 24.51], [9.641, 9.628, 24.141], [3.981, 2.675, 19.783], [9.637, 6.127, 24.138], [0.436, 0.88, 24.51], [10.201, 1.193, 17.744], [1.801, 4.379, 23.037], [2.914, 9.629, 22.751], [6.007, 7.048, 17.027], [5.637, 6.128, 22.553], [8.814, 1.591, 16.365], [9.15, 10.095, 18.502], [4.84, 6.038, 18.489], [8.495, 0.88, 24.565], [4.388, 9.629, 24.139], [7.051, 0.879, 23.039], [9.679, 7.853, 19.962], [0.107, 9.781, 20.407], [5.87, 6.355, 20.286], [7.6, 8.121, 16.554], [2.912, 2.629, 22.752], [2.915, 6.128, 22.751], [8.201, 4.33, 18.653], [5.684, 0.88, 24.512], [1.801, 0.878, 23.036], [5.854, 2.621, 20.296], [6.552, 3.147, 18.503], [8.163, 9.629, 22.757], [1.803, 7.878, 23.036], [10.25, 7.703, 17.146], [8.494, 7.876, 24.564], [0.435, 7.88, 24.509], [7.05, 4.378, 23.036], [3.284, 1.188, 17.322], [8.875, 2.341, 14.6], [0.031, 2.844, 20.445], [6.434, 8.862, 18.648], [1.198, 2.46, 18.8], [7.89, 3.942, 14.891], [7.175, 1.288, 14.237], [3.203, 4.055, 17.516], [7.403, 6.291, 18.714], [9.722, 0.979, 20.734], [2.864, 8.113, 18.434], [4.675, 4.053, 12.282], [3.05, 7.221, 14.292], [1.828, 9.33, 16.01], [4.165, 10.256, 19.473], [10.454, 9.058, 15.75], [2.419, 0.549, 15.864], [5.864, 0.227, 16.423], [0.31, 6.007, 17.078], [6.094, 5.731, 15.512], [1.626, 5.659, 16.019], [0.415, 7.786, 14.46], [9.776, 6.933, 13.476]]}, "structure_after_r2SCAN": {"cell_angstrom": [10.5, 10.5, 30.0], "elements": "Si O Si O O Si Si O Si O O O O Si O Si O O O O Si O Si O O Si Si Si O O O O Si O O Si O O O Si O O O Si O Si O O O O O O O Si Si O O O O O O O Si Si Si O Si O O Si O O O Hf O O O Hf Hf O Hf O O O O O O O O O O Hf O O O Hf O O O Hf O O O O O Hf O O O Hf O Hf O Hf Hf O Hf O O O O O Hf Hf O Hf Hf O O O Hf O Hf Hf O O Hf O O O Hf O Hf Hf O O O O Ra O O Ra O Ra O O Ge Ge Ra Ge O O O Ge", "tags": "00001100011011111111101000011110101011010100110101001100111000000000110012211121221212212221111111212211222122122122121112221111221221122122211111111111111111111111", "positions_angstrom": [[4.75, 7.036, 8.782], [2.42, 5.132, 6.036], [0.911, 1.338, 6.301], [9.968, 1.146, 5.532], [8.122, 0.527, 12.113], [7.36, 5.691, 9.444], [4.015, 5.354, 6.413], [6.361, 6.863, 8.992], [9.177, 10.267, 5.965], [10.144, 8.173, 9.768], [5.507, 0.846, 12.282], [8.077, 5.046, 8.134], [10.596, 5.68, 12.872], [4.228, 0.724, 11.263], [6.564, 4.652, 10.41], [8.892, 7.921, 10.695], [3.062, 4.401, 10.349], [9.243, 8.118, 12.255], [4.626, 0.821, 9.689], [2.113, 8.752, 9.595], [1.66, 4.671, 9.581], [4.184, 5.686, 8.022], [3.018, 8.36, 10.893], [8.884, 2.545, 8.246], [4.571, 6.675, 5.625], [6.017, 2.934, 6.388], [1.333, 4.062, 6.629], [6.936, 1.429, 12.727], [2.354, 7.511, 12.027], [10.164, 3.152, 13.189], [3.574, 9.78, 11.537], [9.097, 10.41, 7.605], [0.568, 4.222, 12.371], [2.568, 8.235, 5.644], [3.257, 1.984, 11.534], [8.727, 3.839, 7.273], [7.848, 9.114, 10.344], [7.128, 1.122, 9.786], [7.56, 3.459, 6.184], [7.365, 5.607, 14.532], [10.188, 4.301, 6.636], [7.142, 2.972, 12.279], [1.618, 2.688, 5.795], [0.97, 7.788, 8.997], [1.354, 6.22, 9.199], [8.191, 0.181, 10.546], [4.386, 8.223, 7.721], [2.134, 4.009, 12.769], [6.209, 0.022, 7.64], [9.651, 0.658, 10.015], [0.701, 8.116, 7.463], [10.209, 9.089, 5.444], [0.531, 4.183, 10.707], [3.302, 3.59, 11.731], [6.171, 10.5, 6.01], [0.667, 1.459, 7.9], [8.412, 6.414, 10.432], [6.782, 5.468, 13.012], [4.251, 7.494, 10.236], [5.818, 1.536, 5.549], [7.659, 10.104, 5.435], [1.819, 3.884, 8.151], [4.148, 8.184, 6.099], [5.887, 1.155, 8.75], [1.2, 8.951, 6.158], [4.926, 4.071, 5.996], [9.696, 1.158, 8.491], [5.078, 9.391, 5.509], [8.586, 6.654, 14.537], [6.3, 4.316, 11.968], [1.77, 10.483, 6.17], [5.759, 2.565, 7.959], [7.364, 5.037, 20.732], [5.183, 3.231, 24.115], [1.183, 10.235, 22.526], [5.454, 8.918, 16.33], [10.145, 5.255, 17.204], [6.287, 10.089, 20.394], [7.849, 8.481, 23.012], [9.691, 3.105, 18.986], [5.185, 6.73, 24.114], [4.04, 1.482, 24.536], [1.138, 1.997, 16.066], [6.482, 8.48, 24.484], [2.345, 8.449, 20.847], [1.185, 6.733, 22.526], [6.433, 10.234, 22.528], [1.851, 10.846, 18.679], [1.23, 4.981, 24.481], [8.959, 3.231, 22.723], [8.961, 6.731, 22.721], [3.363, 1.717, 19.21], [2.011, 6.281, 18.672], [3.561, 0.661, 14.586], [2.156, 4.969, 20.962], [9.052, 8.742, 18.795], [7.236, 1.444, 20.773], [2.554, 1.336, 20.975], [9.289, 4.981, 24.534], [1.176, 6.771, 20.464], [6.43, 3.232, 22.528], [4.041, 8.482, 24.536], [10.168, 5.305, 20.207], [7.8, 8.526, 20.816], [1.18, 3.23, 22.524], [10.434, 3.23, 24.111], [4.038, 4.982, 24.539], [5.213, 8.393, 20.566], [6.48, 4.98, 24.484], [10.437, 10.23, 24.114], [4.631, 3.258, 19.69], [10.434, 6.73, 24.111], [1.233, 1.482, 24.483], [10.668, 1.746, 17.912], [2.598, 4.981, 23.01], [3.711, 10.232, 22.724], [6.797, 7.735, 16.934], [6.433, 6.731, 22.527], [9.155, 1.933, 16.484], [9.858, 10.519, 18.528], [5.64, 6.811, 18.396], [9.291, 1.483, 24.539], [5.185, 10.232, 24.113], [7.848, 1.481, 23.013], [10.416, 8.462, 20.227], [0.91, 10.37, 20.433], [6.571, 6.99, 20.239], [8.658, 8.775, 16.613], [3.708, 3.232, 22.726], [3.712, 6.73, 22.724], [8.826, 4.859, 18.706], [6.481, 1.483, 24.486], [2.597, 1.481, 23.009], [6.471, 3.226, 20.288], [7.095, 3.756, 18.454], [8.96, 10.232, 22.73], [2.6, 8.481, 23.01], [10.827, 7.903, 17.486], [9.291, 8.478, 24.538], [1.232, 8.483, 24.482], [7.847, 4.981, 23.01], [3.681, 1.715, 17.106], [8.965, 2.643, 14.699], [0.716, 3.449, 20.479], [7.1, 9.414, 18.598], [1.753, 3.011, 18.786], [7.841, 4.164, 15.086], [7.357, 1.458, 14.3], [4.229, 4.734, 17.37], [8.144, 6.861, 18.663], [10.492, 1.564, 20.683], [3.493, 8.619, 18.337], [4.75, 4.037, 12.294], [3.507, 8.35, 14.289], [1.534, 9.836, 16.031], [4.935, 10.933, 19.23], [10.58, 8.886, 16.003], [2.55, 1.06, 15.865], [6.348, 0.892, 16.801], [1.076, 6.226, 17.178], [6.319, 6.25, 15.595], [2.307, 6.315, 16.019], [0.317, 8.207, 14.444], [9.89, 7.1, 13.483]]}, "run_times": ["melt and quench of 2 cells with the learned potential PET-MAD, 64 runs (164 atoms): 2,034 to 4,594 s each on 4 vCPUs (AMD EPYC, Intel Xeon).", "r²SCAN relaxation, 128 runs (164 atoms): 271 to 3,019 s each on 16 vCPUs (AMD EPYC, Intel Xeon).", "HSE06 single point, 4 runs (164 atoms): 438 to 837 s each on 16 vCPUs (AMD EPYC, Intel Xeon)."]}